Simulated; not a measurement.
{"material": "amorphous SiO₂/largely crystalline HfO₂ with an oxide layer of Y, at 3.6×10¹⁴ cations/cm²", "family": "thinner and thicker dipole layers between amorphous silica and largely crystalline hafnia", "design": {"dopant": "Y", "codopant": null, "share": 50, "cations": 4}, "added_cations_1e14_per_cm2": {"Y": 3.63}, "method": "Learned potentials made this structure. NEP89 quenched the two films, and PET-MAD relaxed them, and then, with every mass set to 25 u, melted the middle of the stack at 5000 K, held it at 3200 K for 4.5 ps, cooled it to 1400 K in 9 ps and then to 100 K, and relaxed it. r²SCAN at 500 eV (PAW, Γ point, dipole correction) then relaxed it for up to 12 steps, towards 0.12 eV/Å. Atoms tagged 0 stayed where the potentials put them, and those tagged 2 moved as one body. The undoped stacks' and crystalline oxides' values were calculated beforehand in the DFT code, with the same PAW files. A threshold shift is the vacuum step of a blank, which is the same stack with a layer of HfO₂, less this stack's. The blank's layer has as many cations as this one. What HSE06 adds to the blank is taken from a blank with eight. No cell was tested for whether bonds still join the silica to the hafnia.", "check_against_measurements": "At this dose the method failed its check. With La, Al and Y, mean shifts from the blank were 0.165 V off, where predicting no shift gives 0.166, though the three came out in the measured order. From the stack with no layer, which wasn't the check's zero, they were 0.05 V off. The measured values were interpolated or scaled from other doses, and the other elements and quantities are unchecked at this one. Measured with Y alone, in other stacks: −0.14 V for 0.1 nm of its oxide, and −0.22 V for 0.7 nm (Zheng et al., IEEE Transactions on Electron Devices, 2022).", "limits": "There is no silicon channel, gate metal or fixed charge, and the layer was put at the interface by hand. The potentials have no explicit long-range electrostatics. PET-MAD's energies favour large dipoles more than r²SCAN's do, so it probably exaggerates differences between layers. The slab's free faces can set its gap. The melt's height is fixed by an assumed volume for each oxide, which the added thickness mostly repeats.", "note": "This is one small glass. Its step scatters from glass to glass by 0.6 to 1.2 V, depending on the layer, so only the mean of many is a prediction. A state's shares are as the DFT code divides it among the atoms, and another division would give other shares.", "zero_of_the_shifts": "The blank only adds HfO₂ to HfO₂, which should shift nothing, yet its vacuum step lies 0.21 ± 0.05 V from that of the stack with no layer, for an unknown cause. So the zero of these shifts is unsure by about that much, and those from the blank were mostly more negative than the measured ones. This layer's mean shift is negative from the blank and positive from the stack with no layer, so the calculation doesn't show which way it moves a threshold.", "threshold_shift_of_all_cells_V": {"mean": -0.165, "standard_error": 0.071, "cells": 128, "mean_from_the_stack_with_no_layer": 0.048}, "r2SCAN": {"vacuum_step_hafnia_less_silica_eV": -1.77, "slab_gap_eV": 3.899, "highest_filled_state_shares": {"O": 0.94, "Si": 0.02, "Hf": 0.03, "Y": 0.01}, "lowest_empty_state_shares": {"O": 0.39, "Si": 0.0, "Hf": 0.61, "Y": 0.0}, "threshold_shift_V": -0.021, "largest_force_left_eV_per_angstrom": 0.099, "dopants": {"Y": {"effective_coordination_number": 5.36, "oxygen_bond_angstrom": 2.287, "share_of_its_oxygens_on_Si": 0.5, "share_of_its_oxygens_on_Hf": 0.56}}, "Si_O_Si_bridges": 41, "oxygens_on_one_Si": 14, "O_O_bonds": 0}, "structure_from_the_learned_potentials": {"cell_angstrom": [10.5, 10.5, 28.0], "elements": "O Si O O O O O O O O O O O Si Si Si O O Si Si O O O O Si Si O Si Si O Si O Si O O O O Si O Si Si O O O Si O O O O O Si O O O O O O O Si O Si O Si O O Si Si Si Si O O O O Hf O O O Hf O O O Hf O O Hf O O Hf Hf O O Hf O O O O Hf O O O O Hf Hf O Hf O Hf Hf O Hf O O O Hf O O Hf O O Hf O O O Hf Hf O Hf O O O O Hf Hf O O Hf O O O O O Hf O O Y O Y O O O O Y O Y", "tags": "1001100011101111001100100000111001101100011111010110100111100001110011001211212221112211222111111221212222212112122211212211211122122112211122211111111111", "positions_angstrom": [[8.188, 0.403, 10.937], [8.002, 7.991, 6.125], [7.133, 3.147, 7.496], [7.929, 6.613, 9.581], [1.536, 4.688, 10.782], [8.863, 3.274, 5.588], [6.727, 7.056, 5.738], [1.797, 2.548, 8.575], [1.75, 8.315, 12.448], [3.196, 5.99, 14.176], [4.002, 3.997, 10.071], [3.029, 1.208, 6.661], [10.292, 10.029, 12.149], [6.765, 10.272, 11.47], [0.652, 4.109, 16.702], [2.324, 6.281, 15.458], [7.755, 9.486, 5.463], [6.931, 1.698, 5.239], [5.547, 3.737, 10.57], [3.169, 7.917, 11.729], [6.109, 5.636, 7.871], [7.339, 0.576, 7.599], [0.15, 0.457, 9.67], [2.779, 5.827, 8.476], [5.842, 5.8, 6.284], [6.678, 1.872, 8.366], [9.803, 2.257, 8.043], [6.895, 0.259, 6.04], [4.714, 9.028, 9.554], [3.272, 3.857, 15.589], [0.666, 3.713, 11.786], [10.271, 7.116, 8.256], [10.006, 3.238, 6.725], [4.663, 2.296, 14.147], [5.592, 3.479, 12.191], [5.298, 10.439, 6.043], [6.158, 5.218, 10.463], [5.885, 2.106, 13.116], [10.113, 4.796, 7.171], [2.876, 5.554, 6.877], [8.895, 7.682, 8.914], [6.511, 2.58, 9.877], [9.978, 4.341, 12.726], [5.971, 9.874, 10.117], [9.63, 10.181, 10.675], [1.842, 4.093, 17.846], [8.03, 8.326, 7.709], [10.455, 2.784, 10.618], [1.516, 6.285, 6.292], [4.366, 8.109, 12.75], [0.621, 9.168, 13.219], [4.183, 9.732, 8.208], [7.015, 9.113, 12.55], [0.881, 2.665, 6.076], [4.234, 6.1, 6.153], [9.34, 8.728, 10.048], [5.614, 4.688, 16.738], [3.416, 8.975, 10.511], [2.88, 5.224, 10.046], [3.01, 3.944, 6.683], [10.464, 6.344, 6.832], [6.355, 4.455, 5.468], [4.367, 0.51, 7.246], [1.519, 2.775, 12.808], [1.095, 10.282, 14.419], [6.367, 6.302, 9.31], [2.219, 2.569, 6.995], [7.271, 3.165, 5.883], [0.359, 2.028, 9.261], [5.349, 7.548, 9.355], [9.401, 7.14, 5.826], [5.075, 1.674, 8.149], [4.634, 9.143, 15.426], [9.232, 10.041, 22.333], [9.035, 7.009, 16.87], [0.552, 2.902, 15.653], [5.732, 8.578, 20.94], [9.197, 5.982, 18.614], [2.232, 0.8, 20.753], [2.233, 3.326, 20.942], [7.483, 0.835, 22.709], [5.846, 8.34, 14.001], [2.006, 7.885, 15.574], [7.522, 8.49, 15.305], [7.481, 7.459, 21.23], [3.98, 6.085, 22.701], [5.744, 7.59, 17.286], [3.966, 3.333, 17.346], [2.232, 10.043, 22.335], [3.983, 8.893, 22.761], [9.23, 0.795, 20.75], [5.723, 0.87, 18.661], [7.507, 2.094, 19.105], [4.253, 10.022, 18.317], [1.88, 9.514, 17.47], [7.579, 7.3, 19.077], [7.432, 3.483, 17.078], [3.982, 0.835, 22.705], [2.232, 8.576, 20.942], [7.276, 10.142, 18.348], [5.733, 6.052, 20.748], [2.41, 5.874, 18.732], [3.982, 2.21, 21.234], [9.232, 3.321, 20.945], [5.732, 4.794, 22.33], [7.479, 3.645, 22.76], [3.981, 7.461, 21.232], [9.074, 0.904, 18.362], [7.481, 8.893, 22.757], [3.806, 8.484, 17.028], [7.331, 2.192, 13.774], [0.483, 3.642, 22.76], [7.426, 4.829, 18.592], [5.733, 10.044, 22.333], [9.234, 8.572, 20.942], [0.479, 6.083, 22.71], [7.629, 8.484, 17.266], [3.891, 7.289, 19.105], [9.236, 6.045, 20.749], [2.354, 0.694, 18.517], [2.226, 6.049, 20.751], [3.983, 3.644, 22.759], [3.207, 6.365, 16.881], [0.505, 9.13, 15.992], [0.482, 7.456, 21.235], [2.801, 1.62, 16.856], [5.694, 5.976, 18.517], [0.907, 5.511, 15.816], [0.483, 8.892, 22.761], [7.482, 6.086, 22.701], [3.937, 1.991, 19.14], [2.232, 4.793, 22.333], [7.481, 2.208, 21.235], [0.556, 6.79, 19.006], [4.12, 4.701, 18.9], [0.482, 2.207, 21.234], [5.732, 3.327, 20.939], [5.732, 2.199, 17.161], [8.172, 4.426, 15.408], [0.476, 1.463, 18.904], [5.735, 0.801, 20.753], [9.232, 4.792, 22.334], [0.48, 0.833, 22.705], [9.524, 9.697, 17.25], [2.464, 2.048, 14.613], [5.741, 0.823, 12.166], [9.269, 2.921, 14.231], [3.26, 6.456, 11.032], [8.662, 1.91, 16.726], [10.202, 8.212, 14.217], [6.406, 6.416, 14.106], [8.549, 6.544, 14.72], [9.801, 4.324, 17.614], [4.925, 4.726, 14.386]]}, "structure_after_r2SCAN": {"cell_angstrom": [10.5, 10.5, 28.0], "elements": "O Si O O O O O O O O O O O Si Si Si O O Si Si O O O O Si Si O Si Si O Si O Si O O O O Si O Si Si O O O Si O O O O O Si O O O O O O O Si O Si O Si O O Si Si Si Si O O O O Hf O O O Hf O O O Hf O O Hf O O Hf Hf O O Hf O O O O Hf O O O O Hf Hf O Hf O Hf Hf O Hf O O O Hf O O Hf O O Hf O O O Hf Hf O Hf O O O O Hf Hf O O Hf O O O O O Hf O O Y O Y O O O O Y O Y", "tags": "1001100011101111001100100000111001101100011111010110100111100001110011001211212221112211222111111221212222212112122211212211211122122112211122211111111111", "positions_angstrom": [[8.427, 0.46, 10.899], [8.002, 7.991, 6.125], [7.133, 3.147, 7.496], [7.979, 6.589, 9.602], [1.694, 4.706, 10.853], [8.863, 3.274, 5.588], [6.727, 7.056, 5.738], [1.797, 2.548, 8.575], [2.078, 8.275, 12.325], [3.599, 5.713, 13.785], [4.075, 3.954, 10.033], [3.029, 1.208, 6.661], [10.509, 9.897, 12.098], [7.023, 10.214, 11.279], [1.166, 3.908, 16.491], [2.846, 6.001, 15.144], [7.755, 9.486, 5.463], [6.931, 1.698, 5.239], [5.62, 3.711, 10.526], [3.502, 7.875, 11.675], [6.109, 5.636, 7.871], [7.339, 0.576, 7.599], [0.32, 0.517, 9.713], [2.779, 5.827, 8.476], [5.842, 5.8, 6.284], [6.678, 1.872, 8.366], [9.803, 2.257, 8.043], [6.895, 0.259, 6.04], [4.908, 9.091, 9.494], [3.618, 3.732, 15.332], [0.705, 3.771, 11.747], [10.271, 7.116, 8.256], [10.006, 3.238, 6.725], [4.982, 2.078, 14.069], [5.728, 3.354, 12.121], [5.298, 10.439, 6.043], [6.195, 5.208, 10.462], [6.172, 1.97, 13.01], [10.113, 4.796, 7.171], [2.876, 5.554, 6.877], [8.895, 7.682, 8.914], [6.584, 2.552, 9.864], [10.117, 4.52, 12.736], [6.22, 9.963, 9.892], [9.822, 10.156, 10.654], [2.368, 3.859, 17.611], [8.03, 8.326, 7.709], [10.433, 2.947, 10.543], [1.516, 6.285, 6.292], [4.727, 7.902, 12.671], [0.902, 9.014, 13.112], [4.183, 9.732, 8.208], [7.322, 8.933, 12.184], [0.881, 2.665, 6.076], [4.234, 6.1, 6.153], [9.416, 8.753, 9.988], [6.105, 4.447, 16.404], [3.753, 9.072, 10.6], [2.99, 5.217, 10.018], [3.01, 3.944, 6.683], [10.464, 6.344, 6.832], [6.355, 4.455, 5.468], [4.367, 0.51, 7.246], [1.341, 2.642, 12.758], [1.333, 10.004, 14.38], [6.417, 6.292, 9.304], [2.219, 2.569, 6.995], [7.271, 3.165, 5.883], [0.367, 2.079, 9.257], [5.487, 7.596, 9.314], [9.401, 7.14, 5.826], [5.075, 1.674, 8.149], [5.189, 9.002, 15.153], [9.788, 9.842, 21.945], [9.755, 6.959, 16.489], [1.004, 2.692, 15.48], [6.288, 8.378, 20.552], [9.745, 5.85, 18.23], [2.788, 0.601, 20.365], [2.789, 3.126, 20.553], [8.039, 0.635, 22.321], [6.353, 8.13, 13.738], [2.564, 7.622, 15.271], [8.055, 8.299, 14.934], [8.037, 7.26, 20.841], [4.536, 5.886, 22.313], [6.284, 7.375, 16.91], [4.459, 3.113, 17.013], [2.789, 9.843, 21.946], [4.539, 8.694, 22.373], [9.786, 0.596, 20.362], [6.214, 0.638, 18.279], [8.035, 1.931, 18.71], [4.745, 9.81, 17.971], [2.351, 9.222, 17.192], [8.148, 7.146, 18.682], [7.889, 3.264, 16.81], [4.538, 0.636, 22.316], [2.788, 8.376, 20.554], [7.771, 9.974, 17.918], [6.289, 5.852, 20.36], [2.954, 5.678, 18.361], [4.538, 2.011, 20.846], [9.788, 3.121, 20.557], [6.288, 4.595, 21.942], [8.035, 3.446, 22.371], [4.537, 7.262, 20.843], [9.608, 0.744, 17.98], [8.037, 8.694, 22.368], [4.3, 8.279, 16.674], [7.634, 2.201, 13.585], [1.04, 3.443, 22.371], [7.954, 4.696, 18.225], [6.289, 9.844, 21.945], [9.79, 8.373, 20.553], [1.036, 5.884, 22.321], [8.153, 8.309, 16.878], [4.44, 7.091, 18.726], [9.792, 5.845, 20.36], [2.851, 0.44, 18.145], [2.782, 5.85, 20.363], [4.539, 3.445, 22.371], [3.819, 6.11, 16.515], [0.873, 8.582, 15.85], [1.038, 7.256, 20.847], [3.286, 1.393, 16.503], [6.204, 5.78, 18.136], [1.418, 5.31, 15.62], [1.039, 8.692, 22.373], [8.038, 5.887, 22.313], [4.448, 1.782, 18.762], [2.788, 4.594, 21.944], [8.037, 2.008, 20.847], [1.114, 6.635, 18.63], [4.65, 4.496, 18.559], [1.039, 2.008, 20.845], [6.288, 3.128, 20.551], [6.221, 1.971, 16.803], [8.716, 4.242, 15.229], [1.003, 1.28, 18.542], [6.291, 0.602, 20.364], [9.788, 4.593, 21.945], [1.036, 0.633, 22.317], [10.036, 9.526, 17.013], [2.778, 1.877, 14.382], [6.013, 0.672, 12.097], [9.696, 2.635, 14.095], [3.477, 6.472, 10.886], [9.15, 1.716, 16.317], [10.606, 7.872, 13.973], [6.885, 6.19, 13.794], [9.081, 6.155, 14.211], [10.336, 4.123, 17.411], [5.371, 4.579, 14.141]]}, "run_times": ["melt and quench of 2 cells with the learned potential PET-MAD, 64 runs (154 atoms): 2,004 to 4,438 s each on 4 vCPUs (AMD EPYC, Intel Xeon).", "r²SCAN relaxation, 128 runs (154 atoms): 98 to 738 s each on 16 vCPUs (AMD EPYC, Intel Xeon).", "HSE06 single point, 4 runs (154 atoms): 364 to 607 s each on 16 vCPUs (AMD EPYC)."]}